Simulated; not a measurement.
{"material": "amorphous Fe₈₂Nb₁₈", "nominal_atomic_percent": {"Fe": 82.0, "Nb": 18.0}, "how_its_cells_were_made": "The learned potential PET-OMat-S 1.0 cooled 4 melts of about 100 atoms (starting temperature 1500 to 1700 K) at 13 to 41 K/ps, with its pressure corrected to DFT's, to 45% of their starting temperature, and then to 300 K in a few ps. VASP, in r²SCAN at one k-point, with collinear spin from a ferromagnetic start, then relaxed each glass's atoms and volume at 0 K. So fast a quench leaves more disorder than a real glass has, and the composition may really crystallise or unmix.", "cell": "Number 2 of 4. One cell's values scatter about the glass's.", "atoms_in_the_cell": {"Fe": 82, "Nb": 18}, "structure": {"method": "A learned potential's quench, relaxed in r²SCAN by VASP.", "cubic_cell_side_angstrom": 10.937, "positions_angstrom": {"Fe": [[7.02, 6.19, 3.57], [9.53, 3.04, 5.74], [4.58, 2.75, 1.79], [6.11, 9.88, 8.86], [3.87, 8.97, 9.34], [1.74, 2.4, 9.09], [7.56, 8.26, 1.38], [9.18, 9.2, 5.18], [6.69, 8.45, 4.42], [4.82, 4.73, 3.35], [9.76, 6.49, 8.69], [0.25, 3.78, 4.06], [1.64, 6.58, 0.64], [2.62, 7.0, 2.83], [3.39, 1.64, 5.51], [3.68, 6.86, 7.54], [0.45, 4.42, 8.56], [0.19, 6.86, 4.58], [2.96, 10.28, 5.44], [4.04, 4.16, 5.73], [6.31, 6.69, 6.21], [6.89, 10.9, 6.62], [7.19, 10.69, 0.28], [4.39, 6.53, 4.83], [8.62, 6.8, 5.48], [8.01, 8.63, 9.96], [1.87, 4.44, 10.48], [8.34, 3.77, 0.24], [8.84, 1.48, 1.38], [4.36, 0.12, 7.41], [5.61, 2.15, 6.49], [6.81, 3.62, 9.36], [6.13, 1.31, 8.94], [6.51, 2.2, 0.36], [3.72, 2.39, 7.81], [9.38, 1.97, 3.65], [5.9, 7.44, 8.59], [7.32, 1.72, 4.84], [10.41, 5.14, 10.87], [1.23, 4.06, 1.78], [7.85, 2.32, 7.4], [1.49, 8.84, 10.43], [9.13, 4.01, 8.9], [8.54, 1.73, 9.91], [2.85, 0.28, 9.39], [10.15, 5.2, 6.51], [2.66, 3.03, 3.55], [10.93, 5.98, 2.34], [10.53, 10.3, 7.28], [5.88, 4.77, 0.73], [8.48, 10.76, 8.61], [0.65, 8.45, 1.83], [5.36, 0.01, 4.72], [1.55, 6.07, 6.76], [10.35, 8.81, 9.1], [1.93, 9.51, 3.35], [4.2, 8.83, 3.82], [9.83, 3.7, 2.0], [1.82, 0.68, 7.25], [1.22, 6.71, 9.17], [9.15, 0.53, 5.79], [5.65, 8.51, 10.87], [10.68, 7.75, 6.79], [0.43, 0.13, 9.59], [5.63, 9.72, 2.17], [10.79, 2.63, 10.77], [3.34, 8.9, 1.22], [0.6, 9.54, 5.29], [2.45, 7.85, 5.3], [10.03, 7.47, 0.21], [6.19, 1.07, 2.43], [2.18, 5.28, 4.4], [7.78, 5.39, 7.55], [8.43, 5.8, 1.59], [5.12, 2.49, 4.13], [0.48, 1.68, 2.27], [2.34, 2.12, 0.7], [9.17, 5.04, 3.95], [2.85, 4.67, 8.31], [1.54, 10.72, 1.01], [10.54, 10.42, 3.09], [3.41, 4.82, 1.43]], "Nb": [[6.93, 4.28, 5.42], [1.94, 9.01, 7.74], [5.31, 4.87, 7.95], [4.58, 0.26, 0.21], [7.48, 6.15, 10.15], [1.55, 3.4, 6.35], [7.21, 3.49, 2.65], [3.92, 6.42, 10.22], [4.23, 3.21, 10.16], [4.94, 8.81, 6.51], [8.07, 8.52, 7.34], [9.28, 7.84, 3.04], [10.4, 1.9, 7.87], [0.75, 1.13, 4.86], [9.78, 10.08, 0.6], [3.44, 0.54, 2.92], [5.22, 7.06, 2.09], [7.93, 10.52, 3.27]]}}, "density": {"method": "The volume that VASP's r²SCAN gave after the learned potential's quench.", "known_error": "Against 31 measured amorphous metals it was 3% high on average, and its root-mean-square error in a change was 9%.", "g_per_cm3": 7.93}}